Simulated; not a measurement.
{"formula": "ScAl2CON", "space_group": "R-3m", "property": "Seebeck coefficient against doping and temperature", "of": {"carriers": "holes"}, "method": {"name": "Boltzmann equation at a constant relaxation time, on HSE06's bands with spin–orbit coupling, as our own script fitted them to its levels and r²SCAN's", "program": "The DFT code and BoltzTraP2 26.3.1", "known_error": "In our tests on 16 doped crystals with gaps under 1 eV in r²SCAN, it missed 66 measured coefficients by 20 μV/K in the median, and nine in ten by under 70. Our checks add no k-points between the lines that a note describes, so a value can occasionally be off by several times what they show, above all where many bands cross near an edge, as in a supercell."}, "notes": ["Each mass is that of one parabolic band with as many holes and the same conductivity or Seebeck coefficient. Those are of the holes alone, and count the undoped crystal's own among them.", "While one sign of carrier conducts, the coefficient depends on how the relaxation time changes with energy, and not on its length. The second set of values has scattering in proportion to the density of states, which in doped crystals missed measurements by more, nearly always falling short, and sometimes had the wrong sign.", "The highest power factor is sought among the dopings of 10¹⁷ to 10²¹ per cm³ that give the coefficient the carriers' own sign, and leave the Fermi level within 0.5 eV of the gap.", "Doping only moves the Fermi level in the static crystal's bands, which is crude at 10²¹ per cm³. Phonon drag and polarons are left out, and whether the crystal can be so doped or so heated isn't calculated."], "caution": "Some of these results are doubtful; see the notes after them.", "values": {"net_doping_per_cm3": [1e+18, 1e+19, 1e+20, 1e+21], "seebeck_coefficient_microvolt_per_K": {"300 K": [516, 319, 126, 14], "600 K": [578, 380, 182, 29], "900 K": [556, 413, 216, 45]}, "seebeck_coefficient_with_scattering_by_density_of_states_microvolt_per_K": {"300 K": [503, 307, 122, 6], "600 K": [570, 372, 176, 15], "900 K": [574, 405, 208, 25]}, "seebeck_coefficient_by_axis_microvolt_per_K": {"a": {"300 K": [516, 319, 126, 14], "600 K": [578, 380, 182, 29], "900 K": [556, 413, 216, 45]}, "c": {"300 K": [null, null, null, null], "600 K": [null, null, null, null], "900 K": [null, null, null, null]}}, "conductivity_over_relaxation_time_1e18_per_ohm_m_s": {"300 K": [0.048, 0.48, 4.8, 39], "600 K": [0.047, 0.47, 4.7, 38], "900 K": [0.049, 0.46, 4.5, 37]}, "conductivity_over_relaxation_time_by_axis_1e18_per_ohm_m_s": {"a": {"300 K": [0.072, 0.72, 7.1, 58], "600 K": [0.071, 0.7, 7.0, 58], "900 K": [0.074, 0.69, 6.8, 56]}, "c": {"300 K": [null, null, null, null], "600 K": [null, null, null, null], "900 K": [null, null, null, null]}}, "undoped_seebeck_coefficient_microvolt_per_K": {"600 K": -63, "900 K": -13}, "undoped_seebeck_coefficient_with_scattering_by_density_of_states_microvolt_per_K": {"600 K": 258, "900 K": 254}, "undoped_seebeck_coefficient_by_axis_microvolt_per_K": {"a": {"600 K": -54, "900 K": -8}, "c": {"600 K": null, "900 K": null}}, "undoped_conductivity_over_relaxation_time_1e18_per_ohm_m_s": {"600 K": 0.00035, "900 K": 0.018}, "undoped_conductivity_over_relaxation_time_by_axis_1e18_per_ohm_m_s": {"a": {"600 K": 0.00052, "900 K": 0.027}, "c": {"600 K": null, "900 K": null}}, "undoped_carriers_of_each_sign_per_cm3": {"600 K": 3600000000000000.0, "900 K": 2e+17}, "fermi_level_below_the_valence_band_top_eV": {"300 K": [-0.1, -0.03, 0.05, 0.42], "600 K": [-0.24, -0.12, 0.03, 0.42], "900 K": [-0.39, -0.21, -0.01, 0.41]}, "conductivity_mass_in_electron_masses": {"300 K": [0.59, 0.59, 0.59, 0.72], "600 K": [0.6, 0.6, 0.6, 0.73], "900 K": [0.61, 0.62, 0.62, 0.75]}, "seebeck_mass_in_electron_masses": {"300 K": [1.2, 1.2, 1.0, 0.46], "600 K": [0.96, 0.95, 0.88, 0.49], "900 K": [0.84, 0.83, 0.79, 0.5]}, "highest_power_factor_over_relaxation_time_1e10_W_per_m_K2_s": {"300 K": 8.0, "600 K": 16, "900 K": 22}, "doping_at_that_power_factor_per_cm3": {"300 K": 6e+19, "600 K": 1e+20, "900 K": 2e+20}, "seebeck_coefficient_at_that_power_factor_microvolt_per_K": {"300 K": 163, "600 K": 169, "900 K": 171}, "gap_of_these_bands_eV": 1.08}, "structure": {"cell": {"a": 3.226, "c": 44.404}, "sites": [["Sc", "3a", 0, 0, 0], ["Sc", "3b", 0, 0, 0.5], ["Al", "6c", 0, 0, 0.1172], ["Al", "6c", 0, 0, 0.2686], ["C", "6c", 0, 0, 0.1996], ["O", "6c", 0, 0, 0.3104], ["N", "6c", 0, 0, 0.0734]], "relaxed_in": "r²SCAN", "starting_structure": "a calculated one from the Materials Cloud three-dimensional crystals database, as copied in the data set Massive Atomic Diversity"}, "ground_state": {"method": "r²SCAN", "program": "dft", "energy_above_hull_meV_per_atom": 24, "magnetic_order": "none"}, "notes_on_the_results": {"notes": ["The bands are r²SCAN's, corrected by a fit to HSE06's own levels at 51 k-points. Near the edges the fit misses a point that is left out of it by about 6 meV, on average.", "The bands have a gap of 1.08 eV, against a gap of 0.43 eV in r²SCAN with spin–orbit coupling.", "The sums count the calculated bands' states within 1.2 eV of the band edges, with BoltzTraP2's limit on the Fermi function's argument (fd._FD_XMAX) set to 60. For the second set, our script finds the mean squared velocity at each energy in bins of 0.005 meV, on up to eight randomly shifted k-meshes.", "BoltzTraP2 interpolated the bands from 1,595 k-points that symmetry leaves distinct, and misses further points near the edges by about 1 meV. The crystal's lattice planes lie up to 14.8 Å apart, so each k-point near a band edge was put on a line of 16 across the zone, at right angles to those planes. As a check, the sums were repeated with lines of half as many, and with a Fourier series that is smoother from one line to the next, each time with other random shifts. That changes the given tables of Seebeck coefficients and conductivities by 5% or less, with a coefficient's size taken as at least 86 μV/K and at most 500. Any that it changes by over 5%, or doesn't give, is null, as is an axis's coefficient wherever its conductivity is. So is any mass or power factor that rests on one, or itself changes by over 10%, or whose best doping isn't settled. The values along an axis are null wherever it conducts under 2% as well as the best, since the fit's errors of a few meV can exceed the bands' own dispersion along it.", "The undoped crystal's own electrons and holes change the coefficient by 10 μV/K or more up to 10¹⁸ per cm³ at 900 K, and the second set's often at heavier doping and lower temperature too. Those values hang on the gap, and on giving electrons and holes the same relaxation time.", "The undoped values hang on the gap, and the coefficient above all on the assumption that electrons and holes have the same relaxation time. At 600 and 900 K the two sets disagree even in its sign, so the bands alone don't settle it. At 600 K they hold only for a perfect crystal, since a real one's defects can outnumber so few carriers. At 300 K so few carriers cross the gap that they aren't given.", "The values without an axis are for grains of all orientations side by side. It can conduct under 5% as well along c as it does at best, so the coefficient there is of little use, and a few carriers of the other sign can set it.", "The remaining notes are on the crystal's structure and ground state.", "In r²SCAN, a gap as narrow as this crystal's is often half the real one, or less."]}, "run_times": {"this_property": ["r²SCAN+SOC single point with band energies, 12 runs (12 atoms, 169 k-points): from 9 s (bands at 8 k-points) to 50 s (bands at 191 k-points) on 16 vCPUs, summing to 4.9 min.", "Gaussian-process model of a hybrid's correction to the bands, 3 runs: 1 s each on 4 vCPUs (AMD EPYC), summing to 3 s.", "HSE06+SOC single point with band energies, 2 runs (12 atoms, 49 k-points, light settings): 64 s (bands at 19 k-points) and 82 s (bands at 24 k-points) on 16 vCPUs (AMD EPYC).", "BoltzTraP2, band interpolation and Boltzmann transport, 3 runs (12 atoms, 5 bands): from 11 s (807 irreducible k-points) to 54 s (1,595 irreducible k-points) on 4 vCPUs (AMD EPYC), summing to 1.8 min.", "Together these used 2.1 vCPU-hours."]}}